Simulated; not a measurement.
{"formula": "BaNiSi2", "space_group": "Pmmn", "property": "optical response and colour of a metal", "method": {"name": "r²SCAN", "program": "dft", "known_error": "In our tests on 21 metals, its reflectance near 633 nm missed the measured one by 4 percentage points in the median, but by 19 to 28 in copper, TiN and AuAl₂, and in an earlier test by 38 in VN."}, "notes": ["The spectrum is that of independent particles, without local fields or spin–orbit coupling. The free electrons' damping isn't calculated, but taken as 0.1 eV. The transitions between bands are smeared by 0.1 eV, and their lifetimes, which would smooth peaks and dips, are left out.", "A reflectance is a flat surface's at normal incidence, and the colour is that of its mirror reflection in daylight. They and ε are means over polarisations. The film is free-standing and has that mean ε, and the sunlight is AM1.5G. The sphere is far smaller than the wavelength, and a value for a range is a mean over photon energy.", "The lowest plasmon is taken as the first energy at which ε₁ rises through zero with an ε₂ under 2, or under 5 if that zero is sharp. The strongest peak of energy loss can lie far higher. Over 8 eV ε₁ often grazes zero, so the plasmon can be many eV wide, and another zero could have counted. Its energy hasn't been tested against measurement."], "values": {"unscreened_plasma_energy_of_free_electrons_eV": 3.76, "least_unscreened_plasma_energy_over_polarisations_eV": 1.04, "polarisation_of_plasmon_and_onset": "along a", "lowest_plasmon_eV": 12.65, "interband_onset_eV": null, "reflectance_percent": {"450 nm": 42, "550 nm": 42, "633 nm": 45, "650 nm": 44}, "permittivity_at_633_nm": {"ε1": 5.8, "ε2": 14}, "interband_ε2": {"0.5 eV": 28, "0.75 eV": 14, "1 eV": 9.8, "1.25 eV": 10, "1.5 eV": 9.9, "2 eV": 14, "3 eV": 11, "5 eV": 7.9}, "colour_CIELAB": {"L*": 71, "a*": 2, "b*": 0, "C*": 2}, "sunlight_absorbed_by_an_opaque_piece_percent": 53, "daylight_through_a_10_nm_film_percent": 35, "width_of_hyperbolic_range_eV": 0.6, "absorption_of_a_small_sphere_in_water_um2_per_um3": {"400 to 700 nm": 15, "700 to 1350 nm": 7.0}, "mean_interband_ε2_from_800_to_2500_nm": 13}, "structure": {"origin_choice": 2, "cell": {"a": 3.932, "b": 6.473, "c": 6.508}, "sites": [["Ba", "2a", 0.25, 0.25, 0.113], ["Ni", "2b", 0.25, 0.75, 0.4275], ["Si", "4e", 0.25, 0.0555, 0.6197]], "relaxed_in": "r²SCAN", "starting_structure": "a calculated one from the Alexandria database"}, "ground_state": {"method": "r²SCAN", "program": "dft", "energy_above_hull_meV_per_atom": 0, "magnetic_order": "none"}, "notes_on_the_results": {"notes": ["The free electrons' plasma energy is 3.76 eV (4.8 along a, 4.2 along b and 1.0 along c). The plasmon is given for light polarised along a, where the crystal conducts best. That polarisation's ε₁ first rises through zero at 1.50 eV, but with an ε₂ of 10 that is too damped to count as a plasmon. The lowest zero that is sharp, or has little loss, is the plasmon at 12.65 eV.", "Up to 8 eV, the mean ε₂ of the transitions between bands has a local peak of 14 at 2.0 eV. For light polarised along a, the ε₂ of the transitions between bands is already over 1 at 0.3 eV, the lowest energy that is looked at, so no onset is given. A clear window, in which it stays under 1 just above the plasmon, is looked for only where the plasmon lies under 5 eV.", "At 633 nm, by axis, ε is 3.0 + 16i along a, 2.1 + 17i along b and 12 + 9.6i along c. Depending on the polarisation, it reflects 47% along a, 49% along b and 38% along c, a contrast of 11 points.", "The absorption of a small sphere of it in water has no strong, clear peak between 0.5 and 5 eV, but rises to 57 μm² per μm³ by 5 eV. The sphere's plasmon needs ε₁ near −3.5 and a small ε₂.", "From 0.45 eV to 1.05 eV the crystal is hyperbolic: ε₁ is negative for one polarisation and positive for another, and in both larger in size than ε₂. The loss matters least at 0.55 eV, where ε is −73 + 40i along a, −60 + 50i along b and 9.3 + 5.1i along c. Its lower end is set by the positive ε₁, and just beyond it ε is 7.4 + 7.6i along c. Its upper end is set by the negative ε₁, and just beyond it ε is −13 + 13i along a."]}, "run_times": {"this_property": ["r²SCAN single point with independent-particle optics (8 atoms, 350 k-points, 68 empty bands, k·p interpolation between the k-points): 13 min on 4 vCPUs (AMD EPYC)."]}}